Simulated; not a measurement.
{"what": "The passage of one F atom through monolayer h-BN with a four-atom hole (one N and its three neighbours) whose 6 rim atoms are replaced by O.", "series": ["Non-metal atoms through monolayer h-BN with a four-atom hole (one N and its three neighbours) whose 6 rim atoms are replaced by O (the atom changes)", "F atoms through openings in monolayer h-BN (the opening changes)"], "method": "Plane-wave PAW DFT in VASP 6.6.1, with Gaussian smearing of 0.01 eV, and a correction of the energy for the cell's dipole. Structures, and every value that names no other method, are from r²SCAN+rVV10 on Γ alone, at its own lattice constant. Structures, paths and vibrations are on quicker settings (450 eV, coarser grids and softer datasets), and the values under energies are single points at 500 eV. At each minimum and top the next lower total moment was tried too. So was the next higher, if the free guest and the empty sheet have that much, if moments were opposed, or if the gap for turning a spin was under 1.2 eV. Where a low-lying state had two or more unpaired electrons on separate atoms, one start with those opposed was tried as well. The values of HSE06+D3(BJ), rev-vdW-DF2, RPBE+D3(0) are single points at those structures, from r²SCAN+rVV10's lowest spin state and any of another total within 0.4 eV, and not their own minima or saddles. D3 is added by the library dftd3, with no three-body term. The periodic cell is neutral, with one guest, and the sheet free-standing, with no substrate or field. Spin is collinear, with no spin–orbit coupling. Energies are static, with no zero-point or thermal terms, except where they say so.", "search": "The learned potential PET-MAD-S 1.6 proposed the structures: it dropped the atom on up to ten spots of each face (or of one, where they're alike) and put it at 16 random places in the sheet, all within 3.1 Å of the defect's middle, and relaxed 1 way through, of which 1 had its minima relaxed in DFT. The minima and tops given here were then relaxed in r²SCAN+rVV10, with every atom free and the cell fixed, by our own optimiser. A hop's images were roughly relaxed across it, each with a spring to its proposed place, and its saddle was then converged with no spring. A saddle's order was tested only in the guest's own vibrations. The atom was also dropped into the widest channel in r²SCAN+rVV10 itself, and straight over the potential's best landing if that lay within the sheet and no other drop had reached it. The potential disfavours an unbonded atom, so DFT also tried it in the widest straight channel, which promised no lower way. The path is the lowest over all those hops, which may be joined through copies by symmetry. Hops that looked far lower than the highest weren't climbed. No path was tried on which the atom stays behind in place of one of the sheet's, or carries one away, so a lower route may exist.", "lab_check": "This kind missed its only measured barrier: r²SCAN+rVV10 gives 4.2 eV for H through flat graphene, four times the 1.0 eV that one lab infers for it (Sun et al., arXiv:1912.09220), perhaps of another process. H's binding to graphene is within 3% of a value inferred from its lifetime on graphite, and Si's bond in graphene's vacancy within 4% of its imaged length. Six of seven observed sites or moments are right. The exception is H on h-BN, which is seen on B in a thin film, and here rests unbonded. Nothing is checked for the chalcogenides, or for a barrier at a defect.", "known_errors": "The search can miss a lower path or minimum. Two random cases that were searched again, harder and from another seed, gave the same within 1 meV, which is too few to say how often. The cell's size is still untested for atoms. The other functionals are at the main one's lattice constant, so part of their spread is strain. In graphene and h-BN, RPBE gains about 0.8 eV for each Å by which the sheet's bonds lengthen in all, which can be most of a low barrier, and rev-vdW-DF2 a third of that. ", "definitions": "A minimum counts if the guest has pulled none of the sheet's atoms from its place and lies within 3.9 Å of the defect's axis, or else only where no other was found. A landing is the lowest such one that an atom dropped from that side relaxed into, which can lie within the sheet, or any lower one on the paths at over 0.5 Å from the middle on that side, if the way from there has the same top. A barrier is the path's top over that landing, so it leaves out the energy to get away again afterwards. The binding energy is the free atom's and the empty sheet's, less that of the deepest minimum that counts, which needn't lie on the path. A height is over the sheet's middle plane, as that lies about the atom. ", "empty_sheet": {"cell": "B33O6N29", "lattice_constant_A": 2.498, "faces_are_alike": true, "widest_straight_channel_radius_to_the_nuclei_A": 2.55, "buckling_A": 0.01, "cell_moment_muB": 0, "gap_between_the_cells_levels_at_Γ_eV": {"r²SCAN+rVV10": 5.37, "HSE06+D3(BJ)": 5.85}, "about": "It was relaxed from the lowest form that an earlier search, in our DFT code, had found from starts near the plain cut. One whose atoms have hopped to other sites could be lower.", "largest_move_as_the_opening_relaxed_A": 0.1}, "free_atom_moment_muB": {"r²SCAN+rVV10": 1.0, "HSE06+D3(BJ)": 1.0, "rev-vdW-DF2": 1.0, "RPBE+D3(0)": 1.0}, "energies": {"barrier_from_above_eV": {"r²SCAN+rVV10": 1.7, "HSE06+D3(BJ)": 1.49, "rev-vdW-DF2": 1.99, "RPBE+D3(0)": 1.9}, "binding_energy_eV": {"r²SCAN+rVV10": 1.83, "HSE06+D3(BJ)": 1.38, "rev-vdW-DF2": 2.19, "RPBE+D3(0)": 1.91}, "top_over_the_free_atom_eV": {"r²SCAN+rVV10": -0.13, "HSE06+D3(BJ)": 0.11, "rev-vdW-DF2": -0.2, "RPBE+D3(0)": 0.0}, "deepest_minimum_over_half_a_molecule_of_F₂_eV": {"r²SCAN+rVV10": -0.98, "HSE06+D3(BJ)": -0.62, "rev-vdW-DF2": -1.01, "RPBE+D3(0)": -0.93}, "top_over_half_a_molecule_of_F₂_eV": {"r²SCAN+rVV10": 0.72, "HSE06+D3(BJ)": 0.87, "rev-vdW-DF2": 0.98, "RPBE+D3(0)": 0.97}, "deepest_minimum_over_an_adatom_on_the_perfect_sheet_eV": {"r²SCAN+rVV10": -0.2, "HSE06+D3(BJ)": -0.29, "rev-vdW-DF2": -0.11, "RPBE+D3(0)": -0.11}, "top_over_an_adatom_on_the_perfect_sheet_eV": {"r²SCAN+rVV10": 1.5, "HSE06+D3(BJ)": 1.2, "rev-vdW-DF2": 1.89, "RPBE+D3(0)": 1.79}}, "agreement": {"barrier_from_above": "The 4 functionals span 0.50 eV (29% of r²SCAN+rVV10's value), and agree on the sign.", "binding_energy": "The 4 functionals span 0.81 eV (44% of r²SCAN+rVV10's value), and agree on the sign.", "top_over_the_free_atom": "The 4 functionals span 0.31 eV (238% of r²SCAN+rVV10's value), and differ in sign.", "note": "At the top the sheet's bonds are 0.34 Å shorter in all than at the landing. By a fit across our cases, that alone raises RPBE+D3(0)'s value by about 0.3 eV, as the sheet isn't at its own lattice constant, so the spread here isn't that of the fully relaxed methods."}, "the_guest's_vibrations_per_cm": {"about": "Harmonic, and negative where imaginary. The sheet is held still, so the top's lowest, which is taken as the one along the path, can be real. Those under about 100, or 200 for H, are within the noise.", "at_the_landing_from_above": [229, 268, 645], "at_the_top": [-55, 142, 204]}, "what_zero_point_energy_would_add_to_the_barrier_eV": -0.05, "rates": {"about": "Passages a second of an atom at the upper landing, by harmonic transition-state theory with no tunnelling: the prefactor times exp(−barrier/kT). The prefactor has only the guest's own vibrations and zero-point energy, with the sheet held still and soft or imaginary modes taken as at least 50 cm⁻¹, so it's rough, by a factor of ten or more. It leaves out getting away on the far side, and the atom's leaving, pairing or etching the sheet by easier ways.", "at_25_C": {"log10_of_the_prefactor_per_s": 13.8, "log10_of_the_rate_per_s": {"r²SCAN+rVV10": -14.9, "HSE06+D3(BJ)": -11.4, "rev-vdW-DF2": -19.8, "RPBE+D3(0)": -18.3}, "spread_in_decades": 8.5}, "at_400_C": {"log10_of_the_prefactor_per_s": 13.7, "log10_of_the_rate_per_s": {"r²SCAN+rVV10": 0.9, "HSE06+D3(BJ)": 2.5, "rev-vdW-DF2": -1.2, "RPBE+D3(0)": -0.6}, "spread_in_decades": 3.7}}, "landing_from_above": {"height_A": 1.75, "nearest_neighbours_A": {"B": [1.4]}, "moment_in_the_guest's_paw_sphere_muB": 0.01, "guest_bader_charge_e": -0.85, "largest_move_of_a_sheet_atom_A": 0.68, "cell_moment_muB": {"r²SCAN+rVV10": 1.0, "HSE06+D3(BJ)": 1.0, "rev-vdW-DF2": 1.0, "RPBE+D3(0)": 1.0}, "gap_between_the_cells_levels_at_Γ_eV": {"r²SCAN+rVV10": 0.49, "HSE06+D3(BJ)": 1.02}}, "top_of_the_path": {"height_A": -0.02, "nearest_neighbours_A": {"O": [2.54, 2.55, 2.56, 2.57, 2.58, 2.58], "B": [2.92, 2.92, 2.93]}, "moment_in_the_guest's_paw_sphere_muB": 0.77, "guest_bader_charge_e": -0.12, "largest_move_of_a_sheet_atom_A": 0.04, "cell_moment_muB": {"r²SCAN+rVV10": 1.0, "HSE06+D3(BJ)": 1.0, "rev-vdW-DF2": 1.0, "RPBE+D3(0)": 1.0}, "gap_between_the_cells_levels_at_Γ_eV": {"r²SCAN+rVV10": 0.84, "HSE06+D3(BJ)": 2.15}, "energy_of_deforming_the_sheet_alone_eV": 0.01}, "held_in_the_widest_channel": {"about": "In r²SCAN+rVV10 on the quicker settings, with the atom held at the height at which that is narrowest, and all else roughly relaxed on a spring. It needn't be a minimum or a saddle.", "over_the_free_atom_eV": -0.13}, "path": {"about": "From above to below, in r²SCAN+rVV10 on the quicker settings. Energies count from the landing from above, and the images' include the smearing's entropy. Images are only roughly relaxed, on springs, and can lie a few per cent over a saddle. Of two humps in a hop that mirror each other only one was climbed.", "steps": [{"minimum_eV": 0.0, "height_A": 1.75, "nearest_neighbours_A": {"B": [1.4]}}, {"hop": "climbed", "top_eV": 1.7, "images_height_A": [1.75, 1.71, 1.57, 1.47, 1.74, 1.43, 1.04, 0.48, -0.02, -0.59, -1.11, -1.55, -1.74, -1.47, -1.57, -1.71, -1.75], "images_eV": [0.0, 0.07, 0.35, 0.75, 1.56, 1.6, 1.63, 1.67, 1.7, 1.66, 1.63, 1.6, 1.55, 0.76, 0.35, 0.07, 0.0], "images_cell_moment_muB": [1.0, 1.0, 1.0, 1.0, 1.0, 1.0, 1.0, 1.0, 1.0, 1.0, 1.0, 1.0, 1.0, 1.0, 1.0, 1.0, 1.0]}, {"minimum_eV": 0.0, "height_A": -1.75, "nearest_neighbours_A": {"B": [1.4]}}], "crosses_this_far_from_the_axis_A": 0.0}, "structures": {"about": "Cartesian positions in Å, from r²SCAN+rVV10, of the guest and then of 24 of the sheet's atoms about its way.", "cell": [[14.99, 0.0, 0.0], [-7.495, 12.982, 0.0], [0.0, 0.0, 14.0]], "empty": ["B -2.44 2.88 0.00", "O -1.20 2.25 0.00", "N -2.49 4.33 0.00", "B 1.27 -3.55 0.00", "O 1.35 -2.17 0.00", "O 2.55 -0.08 0.00", "B 0.00 2.92 0.00", "O 1.20 2.25 0.00", "N 0.00 4.36 0.00", "B 2.53 -1.46 0.00", "N 3.77 -2.18 0.00", "B 3.71 0.67 0.00", "B 2.44 2.88 0.00", "N 3.69 2.13 0.00", "N 2.49 4.33 0.00", "N -4.99 -0.01 0.00", "N -3.77 -2.18 0.00", "B -3.71 0.67 0.00", "O -2.55 -0.08 0.00", "N -3.69 2.13 0.00", "B -1.27 -3.55 0.00", "N 0.00 -4.26 0.00", "B -2.53 -1.46 0.00", "O -1.35 -2.17 0.00"], "landing_from_above": ["F 0.00 2.78 2.08", "B -2.42 2.86 0.05", "O -1.22 2.27 0.13", "N -2.49 4.33 0.05", "B 1.27 -3.55 -0.05", "O 1.35 -2.17 -0.06", "O 2.55 -0.08 -0.05", "B 0.00 2.85 0.68", "O 1.22 2.27 0.13", "N 0.00 4.36 0.26", "B 2.53 -1.45 -0.05", "N 3.77 -2.18 -0.04", "B 3.71 0.67 -0.03", "B 2.42 2.86 0.05", "N 3.69 2.13 -0.02", "N 2.49 4.33 0.05", "N -4.99 -0.01 -0.05", "N -3.77 -2.18 -0.05", "B -3.71 0.68 -0.04", "O -2.55 -0.08 -0.05", "N -3.69 2.13 -0.03", "B -1.27 -3.55 -0.05", "N 0.00 -4.25 -0.05", "B -2.53 -1.45 -0.05", "O -1.35 -2.17 -0.06"], "top_of_the_path": ["F -0.01 0.01 -0.01", "B -2.44 2.89 0.02", "O -1.21 2.27 0.03", "N -2.49 4.33 0.00", "B 1.27 -3.56 0.00", "O 1.36 -2.18 -0.01", "O 2.55 -0.09 -0.02", "B 0.00 2.93 0.02", "O 1.21 2.27 0.03", "N 0.00 4.36 0.00", "B 2.53 -1.47 -0.01", "N 3.77 -2.18 -0.01", "B 3.71 0.68 0.00", "B 2.44 2.89 0.01", "N 3.68 2.13 0.00", "N 2.49 4.33 0.00", "N -4.99 -0.01 0.01", "N -3.77 -2.18 0.00", "B -3.71 0.67 0.02", "O -2.55 -0.09 0.02", "N -3.68 2.13 0.02", "B -1.28 -3.56 0.00", "N 0.00 -4.26 0.00", "B -2.52 -1.47 0.01", "O -1.36 -2.19 0.02"]}, "run_times": ["r²SCAN+rVV10 relaxations of the perfect sheet's unit in VASP, at eight lattice constants (2 atoms): 412 s on 8 vCPUs (AMD EPYC).", "r²SCAN+rVV10 relaxation in VASP, with any trials of other spin states, 6 runs (68 to 69 atoms): 237 to 7,384 s each on 16 vCPUs (AMD EPYC, Intel Xeon).", "a search for resting places and paths, by the learned potential PET-MAD-S 1.6 (69 atoms): 398 s on 8 vCPUs (AMD EPYC).", "r²SCAN+rVV10 relaxation of one image across its path, in VASP, 16 runs (69 atoms): 559 to 6,015 s each on 16 vCPUs (AMD EPYC, Intel Xeon).", "r²SCAN+rVV10 search for a saddle in VASP, with the guest's vibrations and any trials of other spin states there (69 atoms): 3,857 s on 16 vCPUs (Intel Xeon).", "single points in VASP, with any trials of other spin states, by r²SCAN+rVV10, rev-vdW-DF2, RPBE+D3(0), 3 runs (68 to 69 atoms): 576 to 2,153 s each on 16 vCPUs (AMD EPYC, Intel Xeon).", "single points in VASP, with any trials of other spin states, by r²SCAN+rVV10, HSE06+D3(BJ), 3 runs (68 to 69 atoms): 384 to 1,738 s each on 32 vCPUs (AMD EPYC).", "single points in VASP, with any trials of other spin states, by r²SCAN+rVV10 (68 atoms): 300 s on 16 vCPUs (AMD EPYC).", "the guest's vibrations by finite differences, in r²SCAN+rVV10, in VASP (69 atoms): 884 s on 16 vCPUs (Intel Xeon).", "single points in VASP, with any trials of other spin states, by r²SCAN+rVV10, rev-vdW-DF2, RPBE+D3(0), 2 runs (1 to 2 atoms): 164 to 590 s each on 8 vCPUs (AMD EPYC).", "single points in VASP, with any trials of other spin states, by r²SCAN+rVV10, HSE06+D3(BJ), 2 runs (1 to 2 atoms): 159 to 284 s each on 8 vCPUs (AMD EPYC).", "single points in VASP, with any trials of other spin states, by r²SCAN+rVV10 (1 atoms): 207 s on 8 vCPUs (AMD EPYC).", "r²SCAN+rVV10 relaxation in VASP, with any trials of other spin states (2 atoms): 161 s on 8 vCPUs (Intel Xeon)."]}